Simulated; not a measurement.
{"formula": "Sr4Ce3PuN8", "space_group": "R-3m", "property": "magnetic ground state among collinear orders", "method": {"name": "r²SCAN", "program": "dft", "known_error": "On compounds of Ce, Yb and the actinides in our tests, it told rightly whether a magnet has a net moment or is an antiferromagnet in 29 of 41, and gave moments to 30 of 43 that have no magnetic order."}, "notes": ["The moments are spins alone, and a site's is that within a sphere whose radius is about 0.4 of its atom's shortest bond.", "A label such as N2 counts that element's sites, in the structure's order.", "The values with spin–orbit coupling rest on a further run, with no atom moved and the spins started along c. All the others leave it out. A small change in an actinide's spin doesn't show that the coupling matters little.", "A partly filled 5f shell has several states in r²SCAN, and a calculation can end in one that is up to 0.1 eV per atom above the lowest, with another gap and another ranking of the magnetic orders.", "The moments on plutonium are the spins alone, without the orbital moment, which opposes the spin and is usually as large or larger. The real moments on plutonium, and their order, may be quite different, or they may vanish.", "r²SCAN puts the filled 5f levels of plutonium too high and the empty ones too low, so the real gap may be much wider than r²SCAN's.", "With spin–orbit coupling a gap in r²SCAN is usually too narrow, so it needn't be nearer the real one than the gap without."], "caution": "Some of these results are doubtful; see the notes after them.", "structure": {"cell": {"a": 7.246, "c": 17.944}, "sites": [["Sr", "3a", 0, 0, 0], ["Sr", "9e", 0.5, 0, 0], ["Ce", "9d", 0.5, 0, 0.5], ["Pu", "3b", 0, 0, 0.5], ["N", "6c", 0, 0, 0.2356], ["N", "18h", 0.1646, 0.8354, 0.5688]], "relaxed_in": "r²SCAN", "starting_structure": "a calculated one from the Alexandria database"}, "values": {"magnetic_order": "ferromagnetic", "kind_of_order_is_decided_in_this_method": false, "net_moment_μB_per_formula_unit": 4.0, "magnetisation_T": 0.17, "site_moments_μB": {"Ce": 0.05, "Pu": 3.66, "N2": -0.06}, "with_spin_orbit": {"sizes_of_spin_moments_μB": {"Pu": 3.46}, "net_spin_moment_μB_per_formula_unit": 3.85}, "without_it_on_the_same_k_points": {"sizes_of_spin_moments_μB": {"Pu": 3.66}, "net_spin_moment_μB_per_formula_unit": 4.0}, "list_of_orders_from_another_structure_or_filling": [{"order": "spins opposed in 2/3 of the Pu–Pu pairs at 7.24 Å and 1/3 at 7.30 Å", "energy_meV_per_magnetic_atom": -28}, {"order": "spins opposed in 2/3 of the Pu–Pu pairs at 7.24 Å and 2/3 at 7.30 Å", "energy_meV_per_magnetic_atom": -27}, {"order": "spins opposed in none of the Pu–Pu pairs at 7.24 Å and all at 7.30 Å", "energy_meV_per_magnetic_atom": -0.5}, {"order": "parallel spins", "energy_meV_per_magnetic_atom": 0}]}, "ground_state": {"method": "r²SCAN", "program": "dft", "energy_above_hull_meV_per_atom": 7}, "notes_on_the_results": {"notes": ["By their coarse meshes of k-points, the list's energies can be several meV off.", "The magnetic order is undecided, since an order that lay near or below parallel spins in rougher runs has no final run on this structure. The values are for the lowest that has one.", "This is the lowest state found from four collinear starts. The list's distances and energies, per Pu, are from rougher runs with fewer k-points, on the structure to which parallel spins first relaxed. With the two compared states relaxed and with the full k-points, the best other state lies 1.8 meV per Pu higher.", "Parallel spins gain 36 meV per Pu by a distortion that changes the crystal's symmetry, to which an opposed order led. Much of that gain may come from another filling of the f orbitals, and not from the atoms' moves.", "A distortion to a lower symmetry shifts atoms by up to 0.03 Å, which is averaged out in the structure that is given. Before that averaging, Pu has 6 N (2 at 2.37 and 4 at 2.42 Å).", "Another order, which lay 0.5 meV per Pu below parallel spins in the rougher runs, has no final run on this state's structure. So their lead may be smaller.", "The list is from before parallel spins gained 36 meV per Pu, so its differences hold much of that gain, and aren't couplings of the spins.", "A run with spin–orbit coupling can settle in several states, so it was started both afresh and from the saved density of a run without the coupling. The start from the density gives the values with the coupling, since it ended 14 meV per Pu atom below the fresh start, which had a gap of 0.69 eV. These starts can't rule out a still lower state. Each run that read the density was on the DFT code, and its time includes a repeat of the run that saved it."]}}